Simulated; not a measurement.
{"material": "amorphous Al₀.₆Y₀.₄O₁.₅ on GaAs", "family": "amorphous insulators on silicon, germanium and other cubic channels", "design": {"channel": "GaAs", "host": "Al", "guest": "Y", "share": 0.4, "nitrogen": 0}, "what": "one cell of amorphous Al₀.₆Y₀.₄O₁.₅", "formula": "Al26Y18O66", "method": "Quenched from the melt with the learned potential PET-MAD, which also gave the vibrations, and relaxed with its cell in r²SCAN (our DFT code). The gap with vibrations is from one snapshot, so its difference from the gap at rest is noisy. A gap is at Γ. It passes over one filled level for every 20 anions, and up to as many empty ones that are spread over fewer than ten atoms. The optical permittivity is from r²SCAN in VASP.", "check_against_measurements": {"summary": "This method failed its check, against internal photoemission from one group on 12 channels and photoemission from seven groups on silicon. Between channels, a change in the insulator's conduction edge over the channel's valence edge was 0.68 eV off (root mean square), where 0.5 was allowed and predicting no change gives 0.70. A change of insulator was 0.69 eV off for electrons, against 0.64, and 0.87 for holes, against 0.92. Without silica, both were about twice as far off as predicting no change. Against internal photoemission, the conduction edges of insulators other than silica lay 0.5 eV too low on silicon, on average, and 0.5 eV too high on germanium. Barriers for holes were 0.7 eV too high on average, and Al₂O₃'s and HfO₂'s on silicon 0.9 to 2.3 eV too high. Nine of the alloy channels weren't compared, SiGe among them. The channel's gap, which the barrier for electrons subtracts, is unchecked, as are the density, the permittivity and the bonds.", "properties": {}}, "caveats": ["By our own rule, a cell is partly crystallised if its cations' strongest Bragg peak is over half a perfect crystal's. Glassy ones have 0.15 to 0.4 of it, and some lie between.", "The hybrid's gaps of these glasses can miss those of real films by about 2 eV either way. Silica's is 9.9 eV against a measured 8.9 (Afanas'ev and Stesmans, 2000)."], "quench_ps": 13.8, "partly_crystallised": false, "density_g_cm3": 3.993, "optical_permittivity_zz": 3.19, "gap_ev": {"r2scan": 4.447, "hse06": 5.47, "dielectric_dependent_pbe0": 6.819, "dielectric_dependent_pbe0_with_vibrations": 6.478}, "cations": {"Al": {"anions_around": 4.423, "median_bond_angstrom": 1.799}, "Y": {"anions_around": 6.722, "median_bond_angstrom": 2.325}}, "largest_force_left_ev_angstrom": 0.044, "structure_from_learned_potential": {"lattice_angstrom": [[11.178, 0.0, 0.0], [0.0, 11.178, 0.0], [0.0, 0.0, 11.178]], "sites_fractional": [["Al", 0.2094, 0.2607, 0.3932], ["O", 0.6724, 0.7328, 0.7084], ["O", 0.3489, 0.5804, 0.8854], ["Al", 0.8974, 0.9058, 0.6688], ["O", 0.9551, 0.2384, 0.2131], ["O", 0.0316, 0.2466, 0.8112], ["O", 0.9619, 0.0184, 0.3816], ["Y", 0.5351, 0.5885, 0.5893], ["O", 0.1576, 0.4438, 0.1246], ["O", 0.588, 0.0548, 0.1383], ["O", 0.2064, 0.8875, 0.4048], ["O", 0.5496, 0.173, 0.7937], ["O", 0.9477, 0.579, 0.4186], ["O", 0.4304, 0.2479, 0.1235], ["Y", 0.5012, 0.9131, 0.0116], ["Al", 0.92, 0.1663, 0.3506], ["Y", 0.9277, 0.5845, 0.9475], ["O", 0.5102, 0.9502, 0.6433], ["Al", 0.698, 0.1344, 0.8516], ["Al", 0.4061, 0.7259, 0.8336], ["O", 0.3268, 0.3538, 0.4401], ["Al", 0.4662, 0.1234, 0.2093], ["Al", 0.0085, 0.0959, 0.8404], ["O", 0.728, 0.2946, 0.7722], ["Y", 0.8348, 0.608, 0.2636], ["O", 0.8638, 0.3996, 0.9412], ["O", 0.1094, 0.4636, 0.8597], ["O", 0.0479, 0.4835, 0.6138], ["O", 0.0987, 0.3901, 0.3662], ["Al", 0.9839, 0.4309, 0.4758], ["Y", 0.308, 0.5445, 0.3571], ["O", 0.2194, 0.2695, 0.0011], ["O", 0.9593, 0.5535, 0.1392], ["O", 0.2429, 0.9458, 0.6475], ["Al", 0.3925, 0.4352, 0.8015], ["Al", 0.4792, 0.2892, 0.4557], ["O", 0.4835, 0.7693, 0.1406], ["Y", 0.3707, 0.0786, 0.7488], ["O", 0.3797, 0.4811, 0.1812], ["O", 0.3341, 0.8544, 0.8889], ["O", 0.9317, 0.8329, 0.8056], ["Y", 0.5627, 0.7774, 0.3132], ["Al", 0.713, 0.3798, 0.9131], ["O", 0.3469, 0.0146, 0.1858], ["O", 0.176, 0.6562, 0.2616], ["Al", 0.851, 0.9272, 0.2981], ["Al", 0.1623, 0.3122, 0.8632], ["Al", 0.4867, 0.2305, 0.972], ["Y", 0.9134, 0.3843, 0.7407], ["O", 0.8353, 0.9952, 0.1553], ["Al", 0.0762, 0.3405, 0.2129], ["O", 0.7503, 0.409, 0.3297], ["O", 0.848, 0.0977, 0.8886], ["Y", 0.1387, 0.8766, 0.8095], ["Al", 0.77, 0.3124, 0.4579], ["Al", 0.6927, 0.6599, 0.8586], ["O", 0.9296, 0.2699, 0.4679], ["Al", 0.2895, 0.3229, 0.6089], ["O", 0.1924, 0.0778, 0.8372], ["O", 0.6302, 0.5937, 0.2248], ["O", 0.2073, 0.657, 0.5065], ["O", 0.0438, 0.988, 0.9648], ["O", 0.4102, 0.0886, 0.9493], ["O", 0.761, 0.1654, 0.3526], ["O", 0.5454, 0.7291, 0.9071], ["O", 0.2929, 0.3012, 0.7723], ["O", 0.4307, 0.2365, 0.6021], ["O", 0.003, 0.022, 0.6952], ["O", 0.6548, 0.2425, 0.9859], ["O", 0.5025, 0.1708, 0.3549], ["O", 0.655, 0.9654, 0.8696], ["O", 0.1658, 0.2391, 0.5558], ["Y", 0.8545, 0.9099, 0.9717], ["O", 0.45, 0.9273, 0.3967], ["Y", 0.5043, 0.5809, 0.064], ["Y", 0.7538, 0.1665, 0.1509], ["Y", 0.8376, 0.6381, 0.5875], ["O", 0.1178, 0.668, 0.9985], ["O", 0.7075, 0.9067, 0.3635], ["Y", 0.3492, 0.8204, 0.5409], ["Y", 0.2235, 0.0824, 0.0319], ["O", 0.648, 0.5205, 0.9345], ["O", 0.8244, 0.4318, 0.5609], ["O", 0.2519, 0.1087, 0.4003], ["O", 0.7873, 0.7209, 0.9755], ["O", 0.2119, 0.2542, 0.2288], ["O", 0.3049, 0.4811, 0.6523], ["O", 0.442, 0.6726, 0.4287], ["Al", 0.5835, 0.2861, 0.6846], ["Al", 0.3112, 0.9813, 0.3354], ["O", 0.6421, 0.2515, 0.5376], ["O", 0.8271, 0.5721, 0.7751], ["Y", 0.0663, 0.7504, 0.3982], ["O", 0.949, 0.8042, 0.5588], ["Al", 0.176, 0.5751, 0.6343], ["O", 0.753, 0.9636, 0.6369], ["Al", 0.6329, 0.5069, 0.3557], ["Al", 0.1128, 0.5929, 0.1382], ["Y", 0.618, 0.0398, 0.4728], ["Al", 0.1905, 0.594, 0.8832], ["O", 0.1641, 0.6791, 0.754], ["O", 0.6856, 0.6285, 0.4516], ["O", 0.5284, 0.4332, 0.7137], ["O", 0.5255, 0.4413, 0.4418], ["Al", 0.3004, 0.3504, 0.1219], ["O", 0.4453, 0.3785, 0.9393], ["O", 0.4189, 0.7078, 0.6821], ["Y", 0.1173, 0.0432, 0.5303], ["Al", 0.6374, 0.8936, 0.7204], ["O", 0.9107, 0.7849, 0.2745]]}, "structure_after_r2scan": {"lattice_angstrom": [[11.194, -0.059, -0.105], [-0.059, 11.056, -0.223], [-0.105, -0.223, 11.288]], "sites_fractional": [["Al", 0.2084, 0.2583, 0.3924], ["O", 0.6709, 0.7313, 0.7084], ["O", 0.3493, 0.5807, 0.8863], ["Al", 0.8961, 0.9086, 0.6667], ["O", 0.9504, 0.237, 0.2175], ["O", 0.0322, 0.2481, 0.8084], ["O", 0.9606, 0.018, 0.3814], ["Y", 0.5364, 0.5896, 0.5913], ["O", 0.1504, 0.44, 0.1316], ["O", 0.5855, 0.0591, 0.1368], ["O", 0.2075, 0.8842, 0.404], ["O", 0.5534, 0.1701, 0.7861], ["O", 0.9463, 0.5745, 0.4197], ["O", 0.4301, 0.2513, 0.1267], ["Y", 0.5031, 0.9124, 0.0096], ["Al", 0.9182, 0.165, 0.3519], ["Y", 0.9258, 0.5907, 0.9506], ["O", 0.5094, 0.9461, 0.6391], ["Al", 0.6988, 0.135, 0.8489], ["Al", 0.4036, 0.7252, 0.8316], ["O", 0.3272, 0.3524, 0.4415], ["Al", 0.4637, 0.1248, 0.2088], ["Al", 0.0085, 0.0987, 0.8388], ["O", 0.7296, 0.295, 0.773], ["Y", 0.8317, 0.602, 0.2667], ["O", 0.8695, 0.4026, 0.9396], ["O", 0.1134, 0.4621, 0.8589], ["O", 0.0471, 0.4869, 0.6157], ["O", 0.0994, 0.387, 0.3698], ["Al", 0.9845, 0.4299, 0.4778], ["Y", 0.3046, 0.5429, 0.3581], ["O", 0.2251, 0.2721, 0.9982], ["O", 0.9555, 0.5599, 0.1392], ["O", 0.2428, 0.9468, 0.6458], ["Al", 0.3961, 0.4355, 0.803], ["Al", 0.4784, 0.2879, 0.4581], ["O", 0.4881, 0.769, 0.1362], ["Y", 0.3722, 0.0809, 0.7493], ["O", 0.3758, 0.4851, 0.18], ["O", 0.3332, 0.8556, 0.8897], ["O", 0.9303, 0.8343, 0.7992], ["Y", 0.5603, 0.7741, 0.3115], ["Al", 0.7182, 0.381, 0.9144], ["O", 0.3457, 0.0128, 0.1842], ["O", 0.1753, 0.6552, 0.266], ["Al", 0.8485, 0.9247, 0.2958], ["Al", 0.1665, 0.3102, 0.8609], ["Al", 0.4895, 0.2352, 0.9786], ["Y", 0.915, 0.3861, 0.7406], ["O", 0.8338, 0.9943, 0.1562], ["Al", 0.0741, 0.3364, 0.2168], ["O", 0.7454, 0.4037, 0.3296], ["O", 0.8496, 0.0996, 0.8835], ["Y", 0.1385, 0.8799, 0.8012], ["Al", 0.7668, 0.312, 0.4582], ["Al", 0.6926, 0.6609, 0.858], ["O", 0.9285, 0.2716, 0.4694], ["Al", 0.291, 0.3218, 0.609], ["O", 0.1941, 0.0818, 0.8364], ["O", 0.6265, 0.5879, 0.2269], ["O", 0.2077, 0.6552, 0.5097], ["O", 0.0464, 0.9932, 0.9606], ["O", 0.4157, 0.0916, 0.9476], ["O", 0.7593, 0.1629, 0.3544], ["O", 0.5449, 0.7276, 0.9033], ["O", 0.2968, 0.2995, 0.7713], ["O", 0.431, 0.2362, 0.6006], ["O", 0.0047, 0.0236, 0.6926], ["O", 0.6578, 0.2442, 0.9858], ["O", 0.5003, 0.1688, 0.355], ["O", 0.6551, 0.9666, 0.8672], ["O", 0.1658, 0.2386, 0.5536], ["Y", 0.8574, 0.9163, 0.9677], ["O", 0.449, 0.9265, 0.3942], ["Y", 0.504, 0.5779, 0.0607], ["Y", 0.7502, 0.1677, 0.1558], ["Y", 0.8391, 0.6383, 0.5918], ["O", 0.1193, 0.6659, 0.0046], ["O", 0.7054, 0.9065, 0.3593], ["Y", 0.3519, 0.8215, 0.5393], ["Y", 0.2277, 0.0824, 0.0286], ["O", 0.6555, 0.5234, 0.9395], ["O", 0.8215, 0.4335, 0.5625], ["O", 0.2461, 0.1056, 0.3946], ["O", 0.7882, 0.7305, 0.9726], ["O", 0.2105, 0.2516, 0.2272], ["O", 0.3051, 0.4799, 0.6557], ["O", 0.4429, 0.671, 0.4288], ["Al", 0.5853, 0.2859, 0.685], ["Al", 0.3102, 0.9776, 0.332], ["O", 0.642, 0.2501, 0.5385], ["O", 0.8254, 0.573, 0.7767], ["Y", 0.0644, 0.7466, 0.4013], ["O", 0.9503, 0.8059, 0.5576], ["Al", 0.1795, 0.5758, 0.6362], ["O", 0.7508, 0.9632, 0.6362], ["Al", 0.6303, 0.5051, 0.3572], ["Al", 0.1104, 0.5918, 0.1405], ["Y", 0.6167, 0.0388, 0.4733], ["Al", 0.1909, 0.5957, 0.8864], ["O", 0.1665, 0.6793, 0.7597], ["O", 0.686, 0.6286, 0.4547], ["O", 0.5301, 0.4357, 0.7156], ["O", 0.5276, 0.439, 0.4441], ["Al", 0.2958, 0.351, 0.126], ["O", 0.4532, 0.3818, 0.9394], ["O", 0.4154, 0.7077, 0.6812], ["Y", 0.1171, 0.0413, 0.5279], ["Al", 0.6365, 0.8936, 0.7179], ["O", 0.9086, 0.7813, 0.2789]]}, "run_times": ["r²SCAN and HSE06 on the channel's crystal in our DFT code (8 atoms): 46 s on 16 vCPUs (Intel Xeon).", "melt, quench and vibrations of the glass with PET-MAD, 6 runs (110 atoms): 780 to 2,327 s each on 4 vCPUs (AMD EPYC, Intel Xeon).", "r²SCAN relaxation of the glass in our DFT code, 6 runs (110 atoms): 88 to 298 s each on 16 vCPUs (AMD EPYC, Intel Xeon).", "levels of the glass in our DFT code, once with HSE06 and twice with dielectric-dependent PBE0, 6 runs (110 atoms): 151 to 569 s each on 16 vCPUs (AMD EPYC).", "melt and quench of the insulator on the channel with PET-MAD, 10 runs (245 atoms): 569 to 1,278 s each on 16 vCPUs (AMD EPYC, Intel Xeon).", "r²SCAN relaxation of the stack in our DFT code, 10 runs (245 atoms): 190 to 806 s each on 16 vCPUs (AMD EPYC, Intel Xeon)."]}